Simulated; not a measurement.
{"formula": "C7H6Cl2N2O", "space_group": "P2_1/c", "property": "refractive index and optical absorption", "method": {"name": "r²SCAN+rVV10 by independent particles, moved to HSE06's gap, without excitons, local fields, phonons or spin–orbit coupling", "program": "dft", "known_error": "In our tests on three crystals of molecules or rare-gas atoms the refractive index was 6 to 9% too high, partly because their relaxed cells are denser than the measured ones."}, "notes": ["Local fields, which are strong in a molecule or a molecular ion, would lower the index most along its bonds, and can halve the birefringence, though they hardly changed a carbonate's.", "The onsets rest on HSE06's gap, which is too narrow in such crystals, and leave out excitons, which lower a real edge and so take back much of that error, or reverse it. In our two tests, that gap lay 0.3 and 0.4 eV above the measured edge of absorption.", "Coordinates of k are in the reciprocal axes of the conventional cell.", "The remaining notes are on the crystal's structure and ground state.", "In a crystal of molecules, the gap in r²SCAN+rVV10 was typically 35 to 45% narrower than by G₀W₀ in our tests."], "structure": {"cell": {"a": 7.483, "b": 14.273, "c": 8.926, "beta": 121.81}, "sites": [["C", "4e", 0.003, 0.1511, 0.1159], ["C", "4e", 0.0406, 0.5077, 0.2591], ["C", "4e", 0.0766, 0.0643, 0.1979], ["C", "4e", 0.1295, 0.2091, 0.0645], ["C", "4e", 0.1956, 0.6789, 0.4226], ["C", "4e", 0.24, 0.5367, 0.3044], ["C", "4e", 0.3196, 0.6223, 0.3871], ["H", "4e", 0.0225, 0.5589, 0.805], ["H", "4e", 0.2137, 0.2047, 0.7747], ["H", "4e", 0.2705, 0.1475, 0.5022], ["H", "4e", 0.3324, 0.0089, 0.7739], ["H", "4e", 0.4754, 0.645, 0.4228], ["H", "4e", 0.4897, 0.1812, 0.6774], ["O", "4e", 0.1349, 0.1899, 0.9322], ["N", "4e", 0.2308, 0.2187, 0.6709], ["N", "4e", 0.3449, 0.1538, 0.6355], ["Cl", "4e", 0.2924, 0.7122, 0.0193], ["Cl", "4e", 0.3236, 0.0258, 0.2514]], "relaxed_in": "r²SCAN+rVV10", "starting_structure": "a measured one from the Crystallography Open Database"}, "values": {"refractive_index_at_long_wavelengths": 1.77, "electronic_permittivity": 3.14, "refractive_index_at_589_nm": 1.81, "refractive_index_at_589_nm_by_polarisation": {"nearly perpendicular to the ab plane": 1.67, "along b": 1.86, "at 4° from a": 1.9}, "birefringence_at_long_wavelengths": 0.208, "birefringence_at_589_nm": 0.233, "abbe_number": 26, "onset_of_direct_absorption_at_1_per_μm_eV": 5.01, "onset_above_band_gap_eV": 0.04, "onset_of_direct_absorption_at_10_per_μm_eV": 5.08, "direct_absorption_at_589_nm_per_μm": 0, "efficiency_of_an_ideal_solar_cell_0.5_μm_thick_by_direct_absorption_percent": 0.0}, "ground_state": {"method": "r²SCAN+rVV10", "program": "dft", "energy_above_hull_meV_per_atom": 325, "magnetic_order": "none"}, "notes_on_the_results": {"notes": ["Every transition is moved up by 0.82 eV, which makes the least direct gap 5.00 eV, as in HSE06. The band gap in HSE06 is 4.97 eV, and without phonons nothing is absorbed between the two.", "The transition across r²SCAN+rVV10's least direct gap, at the zone-boundary point k = (0.5, 0, 0), is weak: its Kane energy 2|p|²/m is 0.02 eV, as a mean over polarisations. The first transition at that point whose mean Kane energy is 1 eV or more lies 0.19 eV higher. But absorption is strong just above that gap, so the transition across the least direct gap doesn't describe the edge.", "Some polarisation reaches 1 per μm at 5.00 eV, and at 5.08 eV all of them do, a spread of 0.08 eV. The first polarisation lies along b and the last nearly perpendicular to the ab plane, 90° apart.", "Up to 12 eV, the mean ε₂, smoothed by 0.1 eV, has 6 peaks, of which the lowest in energy and the most prominent are 6.4 at 5.6 eV, 2.6 at 6.5 eV, 2.1 at 9.6 eV and 4.0 at 11.5 eV."]}, "run_times": {"this_property": ["HSE06 single point with band energies (72 atoms, 10 k-points, bands at 7 k-points): 42 s on 32 vCPUs (Intel Xeon).", "r²SCAN+rVV10 single point with independent-particle optics (72 atoms, 20 k-points, 315 bands, k·p interpolation between the k-points): 94 s on 16 vCPUs (Intel Xeon).", "r²SCAN+rVV10 single point with independent-particle optics (72 atoms, 20 k-points, 1 k-point for the optics, 113 empty bands): 65 s on 16 vCPUs (Intel Xeon).", "Together these used 65 vCPU-minutes."]}}